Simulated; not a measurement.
{"formula": "ScHfPt4Al2", "space_group": "P-6m2", "property": "electric field gradients and quadrupole couplings", "method": {"name": "r²SCAN", "program": "dft", "known_error": "These runs use's own PAW data, which differ from the ground state's."}, "notes": ["The gradients are for atoms at rest. Vzz is the tensor's principal value of largest size. A coupling is the size of eQVzz/h, for the isotope's tabulated quadrupole moment Q (Stone, IAEA, INDC(NDS)-0833, 2021). A site's number counts its element's sites in the structure's order.", "Spin–orbit coupling is left out, which can move the gradients at and beside Hf and Pt. In our tests it moved some heavy elements' by next to nothing, and Bi's in Bi₂Se₃ by over half."], "caution": "Some of these results are doubtful; see the notes after them.", "values": {"sites": {"Sc": {"Vzz_1e21_V_per_m2": -2.57, "asymmetry": 0.0, "isotope": "45Sc", "quadrupole_coupling_size_MHz": 13.7, "highest_NQR_line_MHz": 2.93}, "Hf": {"Vzz_1e21_V_per_m2": -15.9, "asymmetry": 0.0, "isotope": "177Hf", "quadrupole_coupling_size_MHz": 1299, "highest_NQR_line_MHz": 278}, "Pt1": {"Vzz_1e21_V_per_m2": -17.6, "asymmetry": 0.0, "Vzz_axis": "along c (towards a neighbouring Pt)"}, "Pt2": {"Vzz_1e21_V_per_m2": -14.4, "asymmetry": 0.0, "Vzz_axis": "along c"}, "Al": {"Vzz_1e21_V_per_m2": 3.82, "asymmetry": 0.0, "isotope": "27Al", "quadrupole_coupling_size_MHz": 13.5, "highest_NQR_line_MHz": 4.06}}}, "structure": {"cell": {"a": 4.242, "c": 8.704}, "sites": [["Sc", "1a", 0, 0, 0], ["Hf", "1d", "1/3", "2/3", 0.5], ["Pt", "2g", 0, 0, 0.3405], ["Pt", "2h", "1/3", "2/3", 0.1639], ["Al", "2i", "2/3", "1/3", 0.2438]], "relaxed_in": "r²SCAN", "starting_structure": "a calculated one from the Open Quantum Materials Database"}, "ground_state": {"method": "r²SCAN", "program": "dft", "energy_above_hull_meV_per_atom": 10, "magnetic_order": "none"}, "notes_on_the_results": {"notes": ["By Löwdin's projections in the DFT code, Pt1's d orbitals hold 8.98 electrons, and dxy + dx²−y² − (dxz + dyz)/2 − dz² is −0.05, with z along the axis of Vzz; Pt2's d orbitals hold 9.03 electrons, and dxy + dx²−y² − (dxz + dyz)/2 − dz² is −0.05, with z along the axis of Vzz. These counts move charge from anions to cations, so they compare only between sites with like neighbours, and to about 0.03 electron. A positive imbalance makes Vzz more positive, but uneven p orbitals, which aren't counted, often outweigh it.", "The gradient at Pt1 and Pt2 is what is left of large parts that cancel.", "At Sc, Hf and Al, a coarser mesh of k-points may change the gradient by up to a quarter, or by 0.04 × 10²¹ V/m² where it is small.", "We haven't compared a gradient at Pt1 and Pt2 with measurement, so the known error doesn't cover it."]}, "run_times": {"this_property": ["r²SCAN single point with electric field gradients (8 atoms, 3,610 k-points): 61 s on 4 vCPUs (Intel Xeon).", "r²SCAN single point with electric field gradients on a coarser k-mesh as a check (8 atoms, 1,800 k-points): 45 s on 4 vCPUs (Intel Xeon).", "r²SCAN single point (8 atoms, 864 k-points): 26 s on 4 vCPUs (AMD EPYC).", "Together these used 8.8 vCPU-minutes."]}}